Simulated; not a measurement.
{"formula": "Cs2LiY(BH4)6", "space_group": "Fm-3", "property": "Seebeck coefficient against doping and temperature", "of": {"carriers": "electrons"}, "method": {"name": "Boltzmann equation at a constant relaxation time, on HSE06's bands with spin–orbit coupling, as our own script fitted them to its levels and r²SCAN's", "program": "The DFT code and BoltzTraP2 26.3.1", "known_error": "In our only tests with gaps over 1 eV in r²SCAN, on three oxides and TiCoSb, whose gaps reach 2.2 eV, it fell short of all 14 measured coefficients, typically by a third."}, "notes": ["BoltzTraP2 interpolated the bands from 52 k-points that symmetry leaves distinct, and misses further points near the edges by about 2 meV.", "Each mass is that of one parabolic band with as many electrons and the same conductivity or Seebeck coefficient.", "While one sign of carrier conducts, the coefficient depends on how the relaxation time changes with energy, and not on its length. The second set of values has scattering in proportion to the density of states, which in doped crystals missed measurements by more, nearly always falling short, and sometimes had the wrong sign.", "Doping only moves the Fermi level in the static crystal's bands, which is crude at 10²¹ per cm³. Phonon drag and polarons are left out, and whether the crystal can be so doped or so heated isn't calculated.", "The remaining notes are on the crystal's structure and ground state.", "The gap in r²SCAN is typically 20 to 30% too narrow, by our tests."], "caution": "Some of these results are doubtful; see the notes after them.", "values": {"net_doping_per_cm3": [1e+18, 1e+19, 1e+20, 1e+21], "seebeck_coefficient_microvolt_per_K": {"300 K": [-671, -474, -280, -108], "600 K": [-749, -550, -353, -159], "900 K": [-784, -586, -387, -190]}, "seebeck_coefficient_with_scattering_by_density_of_states_microvolt_per_K": {"300 K": [-595, -398, -213, -79], "600 K": [-701, -503, -307, -126], "900 K": [-751, -553, -355, -165]}, "conductivity_over_relaxation_time_1e18_per_ohm_m_s": {"300 K": [0.021, 0.21, 2.1, 19], "600 K": [0.018, 0.18, 1.8, 16], "900 K": [0.015, 0.15, 1.5, 14]}, "fermi_level_above_the_conduction_band_bottom_eV": {"300 K": [-0.13, -0.07, -0.01, 0.08], "600 K": [-0.33, -0.21, -0.08, 0.06], "900 K": [-0.54, -0.36, -0.18, 0.01]}, "conductivity_mass_in_electron_masses": {"300 K": [1.3, 1.3, 1.4, 1.5], "600 K": [1.6, 1.6, 1.6, 1.7], "900 K": [1.9, 1.9, 1.9, 2.1]}, "seebeck_mass_in_electron_masses": {"300 K": [4.0, 4.0, 4.0, 4.0], "600 K": [3.6, 3.6, 3.6, 3.3], "900 K": [3.2, 3.2, 3.1, 2.9]}, "highest_power_factor_over_relaxation_time_1e10_W_per_m_K2_s": {"300 K": 24, "600 K": 42, "900 K": 49}, "doping_at_that_power_factor_per_cm3": {"300 K": 5e+20, "600 K": 8e+20, "900 K": 1e+21}, "seebeck_coefficient_at_that_power_factor_microvolt_per_K": {"300 K": -151, "600 K": -178, "900 K": -190}, "gap_of_these_bands_eV": 6.27}, "structure": {"cell": {"a": 11.099}, "sites": [["Cs", "8c", 0.25, 0.25, 0.25], ["Li", "4a", 0, 0, 0], ["Y", "4b", 0.5, 0.5, 0.5], ["B", "24e", 0.2507, 0, 0], ["H", "48h", 0, 0.0911, 0.1909], ["H", "48h", 0, 0.1851, 0.4092]], "relaxed_in": "r²SCAN", "starting_structure": "a calculated one from the Materials Cloud three-dimensional crystals database, as copied in the data set Massive Atomic Diversity"}, "ground_state": {"method": "r²SCAN", "program": "dft", "energy_above_hull_meV_per_atom": 0, "magnetic_order": "none"}, "notes_on_the_results": {"notes": ["The bands are r²SCAN's, corrected by a fit to HSE06's own levels at 45 k-points. Near the edges the fit misses a point that is left out of it by about 2 meV, on average.", "The bands have a gap of 6.27 eV, against a gap of 5.42 eV in r²SCAN with spin–orbit coupling.", "Within 0.3 eV of their bottom, the conduction bands have minima at Γ (one valley, shared by 2 bands) and at Γ (one valley, 0.03 eV higher).", "The highest power factor is sought among the dopings of 10¹⁷ to 10²¹ per cm³ that give the coefficient the carriers' own sign, and leave the Fermi level within 0.5 eV of the gap. At 900 K it is still rising at one of those limits."]}, "run_times": {"this_property": ["r²SCAN+SOC single point with band energies, 3 runs (34 atoms, 3×3×3 k-mesh): from 7 s (bands at 3 k-points) to 28 s (bands at 69 k-points) on 16 vCPUs (Intel Xeon), summing to 43 s.", "Gaussian-process model of a hybrid's correction to the bands, 3 runs: 1 to 2 s each on 4 vCPUs (Intel Xeon), summing to 4 s.", "HSE06+SOC single point with band energies, 2 runs (34 atoms, 16 k-points, light settings): 2.1 min (bands at 19 k-points) and 2.2 min (bands at 23 k-points) on 16 vCPUs (Intel Xeon).", "BoltzTraP2, band interpolation and Boltzmann transport (34 atoms, 16 bands, 52 irreducible k-points): 5 s on 4 vCPUs (Intel Xeon).", "BoltzTraP2, band interpolation and search for valleys (34 atoms, 16 bands, 52 irreducible k-points): 2 s on 4 vCPUs (Intel Xeon).", "Together these used 82 vCPU-minutes."]}}